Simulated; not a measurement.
{"formula": "Nb12WO33", "space_group": "C2", "property": "lattice thermal conductivity", "of": {"temperature_K": 300}, "method": {"name": "the phonons' Boltzmann equation with three-phonon, four-phonon and isotope scattering, and wave-like tunnelling between branches, on forces from r²SCAN", "program": "The DFT code, phono3py 4.13 and FourPhonon 1.3, with our own scripts for the force constants", "known_error": "Our test against measurement left out runs that failed such a check."}, "notes": ["The crystal is taken as perfectly ordered, and any mixing of its elements on one kind of site, as in a solid solution, would usually lower the conductivity, and greatly if their masses differ widely.", "An element's sites are numbered in the order in which the structure lists them.", "Wavevectors q are in the reciprocal axes of the conventional cell.", "The values leave out spin–orbit coupling.", "The remaining notes are on the crystal's structure and ground state.", "The gap in r²SCAN is typically 20 to 30% too narrow, by our tests."], "caution": "Some of these results are doubtful; see the notes after them.", "structure": {"cell": {"a": 22.432, "b": 3.822, "c": 17.837, "beta": 123.4}, "sites": [["Nb", "4c", 0.035, 0.0085, 0.2867], ["Nb", "4c", 0.0828, -0.0323, 0.619], ["Nb", "4c", 0.1311, 0.5122, 0.2324], ["Nb", "4c", 0.1333, 0.9962, 0.9543], ["Nb", "4c", 0.2011, 0.0061, 0.5262], ["Nb", "4c", 0.248, 0.5003, 0.1375], ["W", "2a", 0, 0.2537, 0], ["O", "2b", 0, -0.0071, 0.5], ["O", "4c", 0.0241, 0.0035, 0.6735], ["O", "4c", 0.0338, 0.5079, 0.0986], ["O", "4c", 0.0496, 0.0037, 0.8442], ["O", "4c", 0.0496, 0.5077, 0.2708], ["O", "4c", 0.072, 1.0018, 0.0137], ["O", "4c", 0.0903, 0.494, 0.6313], ["O", "4c", 0.1055, 0.0087, 0.2316], ["O", "4c", 0.1223, 0.007, 0.4038], ["O", "4c", 0.1479, 0.0019, 0.5749], ["O", "4c", 0.1494, 0.5006, 0.9908], ["O", "4c", 0.1748, -0.0022, 0.7504], ["O", "4c", 0.1793, 0.5054, 0.1763], ["O", "4c", 0.1969, 0.0029, 0.9189], ["O", "4c", 0.2067, 0.5074, 0.349], ["O", "4c", 0.2218, 0.5063, 0.5195], ["O", "4c", 0.2243, 1.0013, 0.1029]], "relaxed_in": "r²SCAN", "starting_structure": "a calculated one from the Materials Project"}, "values": {"conductivity_W_per_m_K": null}, "ground_state": {"method": "r²SCAN", "program": "dft", "energy_above_hull_meV_per_atom": 0, "magnetic_order": "none"}, "notes_on_the_results": {"notes": ["The conductivity isn't settled, since the mesh of phonons is too coarse for it.", "The solution itself came to 2.81 W/(m K), as a mean over directions. That and the figures below may be far off, and count as no values. The force constants were fitted to the forces in 142 randomly displaced supercells, with Born charges found by perturbation theory with r²SCAN.", "By direction, the solution came to 2.65 W/(m K) along a, 2.94 along b and 2.69 along c, and its principal values are 2.61, 2.89 and 2.94. The lowest lies 23° from a. These values by direction aren't settled, since the mesh of phonons is too coarse for them.", "The heat capacity is 2.26 MJ/(m³ K). In displacements as large as classical thermal motion's, the cubic forces are 15% of the harmonic ones. The strongest bonds set that figure, which says little of a loosely held atom. Over all the modes, most of which carry little heat, the phonons' widths are on average 4.9% of their frequencies. Four-phonon collisions make 10% of the scattering of those that carry the heat.", "Half of the heat is carried by phonons below 54 cm⁻¹, and nine tenths below 299, in a spectrum that reaches 1024. Half is carried by free paths of over 21 nm, in modes that hold 0.49% of the heat capacity. Half is carried by phonons that are faster than 2.8 km/s, and half by those that live longer than 7.4 ps. These medians follow whichever modes still carry the heat, so more scattering can raise them.", "By frequency, in steps of 50 cm⁻¹ from zero, the shares of the heat are 45, 28, 4, 3, 5, 4, 4 and 2%, with 4% above 400. By branch, counted from the lowest at each wavevector, the first 6 carry 33, 22, 8, 3, 1 and 2%, and the other 132 together 31%.", "These are the 8 modes with the largest shares of the heat on this mesh of 90 wavevectors, each with its number of equivalent wavevectors, its frequency, speed and lifetime, and their joint share: branch 1 at q = (1/3, 0, 0), ×2, 19 cm⁻¹, 3.1 km/s, 92 ps, 6.7%; branch 2 at q = (1/3, 0, −1/3), ×2, 26 cm⁻¹, 6.0 km/s, 19 ps, 5.9%; branch 1 at q = (1/3, 0, −1/3), ×2, 20 cm⁻¹, 2.9 km/s, 79 ps, 5.6%; branch 1 at q = (0, 0, 1/3), ×2, 24 cm⁻¹, 3.0 km/s, 52 ps, 4.2%; branch 3 at q = (1/3, 0, 0), ×2, 42 cm⁻¹, 7.3 km/s, 9.9 ps, 3.9%; branch 2 at q = (0, 0, 1/3), ×2, 29 cm⁻¹, 5.5 km/s, 14 ps, 3.8%; branch 2 at q = (1/3, 0, 0), ×2, 31 cm⁻¹, 6.1 km/s, 9.2 ps, 2.5%; branch 2 at q = (2/3, 0, −1/3), ×2, 34 cm⁻¹, 4.9 km/s, 12 ps, 2.4%. The modes nearest Γ also stand for the longer waves that the mesh misses, so their shares, and those of the lowest frequencies, depend on the mesh.", "It would be 7% higher without four-phonon scattering, the same with one isotope of each element, and 1% higher by relaxation times. Tunnelling between modes gives 39% of it, or 1.1 W/(m K), which is left out of the shares of the heat above. Our own correction for the longest sound waves, which phono3py's mesh samples poorly, gives 3% of the conductivity. In grains of 100 nm, whose walls scatter every phonon, it is 2.36 W/(m K), or 84% as much. That includes 1.1 W/(m K) of tunnelling, which was calculated again with the walls' scattering added to the modes' widths. Of the heat in those grains, tunnelling aside, half is carried below 59 cm⁻¹ and nine tenths below 336, and the lowest three branches carry 51%. Tunnelling isn't calculated again for the mean values without four-phonon scattering and with one isotope of each element, but is held at 1.1 W/(m K).", "By the fitted force constants, the lowest optical mode at Γ is 53 cm⁻¹, moving the atoms mostly along b, with 60% of its kinetic energy on Nb (35% on Nb2 and 14% on Nb5), 26% on O and 14% on W; and the lowest mode of the waves that double the cell, at q = (0, 0, 1/2), is 34 cm⁻¹, moving the atoms mostly along b, with 55% of its kinetic energy on Nb (18% on Nb4 and 15% on Nb6), 26% on O and 19% on W. Under 40 cm⁻¹ the fit can be off by tens of cm⁻¹, and can hide a weak instability. A mode can be low because its atoms are heavy, so these shares needn't show which atom is held most loosely.", "At 300 K its phonons are strongly damped. Heat then also shifts their frequencies, which is left out, and can change the value by a third or more.", "A separate calculation of its harmonic spectrum, by frozen waves, found no imaginary mode at its own wavevectors."]}, "run_times": {"this_property": ["Drawing of randomly displaced supercells: 11 s on 4 vCPUs (AMD EPYC).", "r²SCAN single point, 146 runs: from 8 s (138 atoms, 2 k-points) to 2.0 min (230 atoms, 4 k-points) on 16 vCPUs, summing to 87 min.", "r²SCAN DFPT permittivity and Born charges with their ground state (46 atoms, 40 k-points, further k-points of its own for the field's response): 2.8 min on 16 vCPUs (Intel Xeon).", "phono3py and FourPhonon, phonon Boltzmann transport with three-phonon scattering and randomly sampled four-phonon processes, after a fit of force constants to given forces (46 atoms, 90 three-phonon q-points): 98 min on 16 vCPUs (Intel Xeon).", "Together these used 50 vCPU-hours."]}}